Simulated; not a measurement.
{"formula": "CsSnBrF2", "space_group": "Cm", "property": "Bader charges", "method": {"name": "r²SCAN+rVV10, with Bader's analysis of the density", "program": "our DFT code", "known_error": "In our tests on over 100 crystals, our DFT code's and VASP's mean charges of an element differed by 0.01 e in the median, and by about 0.3 e at most, in perchlorates, where our DFT code's match a calculation with all the electrons."}, "notes": ["A Bader charge is not an oxidation state: in a salt it's usually smaller, and in an alloy it also counts how the atoms share the space.", "Our own script averages the atoms' charges, and gives any maximum of the density on a bond between two like atoms of a non-metal or metalloid to those atoms.", "The values leave out spin–orbit coupling.", "The remaining notes are on the crystal's structure and ground state.", "The gap of a halide in r²SCAN+rVV10 is typically 25 to 35% too narrow, by our tests."], "caution": "The crystal's structure or ground state is in some doubt; see the notes after the results.", "values": {"mean_charges_e": {"Cs": 0.88, "Sn": 1.46, "Br": -0.72, "F": -0.81}, "mean_basin_volumes_Å3": {"Cs": 35.4, "Sn": 24.5, "Br": 40.1, "F": 16.5}}, "structure": {"cell": {"a": 6.14, "b": 6.254, "c": 7.359, "beta": 109.44}, "sites": [["Cs", "2a", 0, 0, 0], ["Sn", "2a", 0.3686, 0, 0.554], ["Br", "2a", 0.6304, 0, 0.2972], ["F", "4b", 0.098, 0.2822, 0.7236]], "relaxed_in": "r²SCAN+rVV10", "starting_structure": "a calculated one, made by putting other elements into a structure from the Materials Project or the Crystallography Open Database and relaxing it with the learned potential PET-OMat"}, "ground_state": {"method": "r²SCAN+rVV10", "program": "our DFT code", "energy_above_hull_meV_per_atom": 40, "magnetic_order": "none"}, "notes_on_the_results": {"notes": ["The remaining notes are on the crystal's structure and ground state.", "The crystal's relaxation moved far from the starting structure."]}, "run_times": {"this_property": ["Our DFT code, r²SCAN+rVV10 single point with Bader charges (5 atoms, 300 k-points): 22 s on 4 vCPUs (Intel Xeon)."]}}